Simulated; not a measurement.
{"formula": "Y2ScPd5Al2", "space_group": "P4/mbm", "property": "plasma frequency and Fermi velocity", "method": {"name": "r²SCAN", "program": "The DFT code and BoltzTraP2 26.3.1", "known_error": "In our tests on 28 metals, its plasma frequencies missed the measured ones by 13% in the median and were mostly too high, most of all in the magnets Fe and FeSn, at 1.7 and 2.6 times the measured."}, "notes": ["BoltzTraP2 interpolated the bands from 2681 irreducible k-points. The sums over the Fermi surface are at 300 K, without spin–orbit coupling. The plasma frequency is Drude's, unscreened. All electrons are taken to have one mean free path λ, which isn't calculated. Correlations that make electrons heavier are left out."], "values": {"plasma_frequency_eV": 4.4, "rms_fermi_velocity_1e5_m_per_s": 4.78, "resistivity_times_mean_free_path_1e-16_ohm_m2": 13.1, "lowest_plasma_frequency_eV": 3.82, "highest_plasma_frequency_eV": 5.38, "resistivity_times_mean_free_path_along_best_axis_1e-16_ohm_m2": 9.14, "resistivity_times_mean_free_path_along_worst_axis_1e-16_ohm_m2": 16.7}, "structure": {"cell": {"a": 10.055, "c": 3.609}, "sites": [["Y", "4g", 0.1761, 0.6761, 0], ["Sc", "2a", 0, 0, 0], ["Pd", "2c", 0, 0.5, 0.5], ["Pd", "8j", 0.0644, 0.2104, 0.5], ["Al", "4g", 0.3781, 0.8781, 0]], "relaxed_in": "r²SCAN", "starting_structure": "a calculated one from the Alexandria database"}, "ground_state": {"method": "r²SCAN", "program": "dft", "energy_above_hull_meV_per_atom": 87, "magnetic_order": "none"}, "notes_on_the_results": {"notes": ["The plasma frequency is 3.82 eV in the ab plane and 5.38 along c, with a root mean square of 4.40. On their own k-mesh, these sums have 0.59 states per eV and atom at the Fermi level.", "The resistivity times λ is 16.7 × 10⁻¹⁶ Ω m² in the ab plane and 9.14 along c, with a harmonic mean of 13.1."]}, "run_times": {"this_property": ["r²SCAN single point with band energies, 16 runs (20 atoms, 112 k-points): from 11 s (bands at 36 k-points) to 98 s (bands at 536 k-points) on 16 vCPUs, summing to 13 min.", "BoltzTraP2, band interpolation and Boltzmann transport, 6 runs (20 atoms, 15 bands): from 3 s (36 irreducible k-points) to 88 s (2,681 irreducible k-points) on 4 vCPUs (AMD EPYC), summing to 2.0 min.", "Together these used 3.5 vCPU-hours."]}}